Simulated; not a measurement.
{"formula": "YScTe3", "space_group": "P2_1/m", "property": "relaxed structure and formation energy", "method": {"name": "r²SCAN+rVV10", "program": "dft", "known_error": "On compounds with a large volume per atom in our tests, it missed measured formation enthalpies by 0.06 eV per atom and volumes by 1.7% on average. Its competing phases and elements may have used any of our builds. Put on one zero, their energies agreed within 0.13 meV per atom in nine of ten, but about one magnetic run in fifty ended in another state."}, "notes": ["A learned potential took the relaxation's first steps, and DFT finished it. No distortion of lower symmetry was looked for, except any that an order of spins or orbitals brings, so the crystal may be unstable against one.", "The values with spin–orbit coupling rest on a further run, with no atom moved. All the others leave it out.", "The hull is built from a list of measured and predicted phases of these elements, in the same method. Most of those were relaxed by a learned potential and then loosely by DFT, which in a few left the potential's cell as it was.", "In our tests the cohesive energies of 22 transition metals missed by 0.4 eV per atom on average, and a compound carries its elements' errors in proportion.", "A label such as Te1 counts that element's sites, in the structure's order.", "The formation energy is relative to hcp Y (ferromagnetic in r²SCAN+rVV10, unlike the real metal; the moments lower that metal by about 40 meV per Y atom), hcp Sc (ferromagnetic in r²SCAN+rVV10, unlike the real metal; the moments lower that metal by about 40 meV per Sc atom) and trigonal Te.", "Our list of phases has no other structure of this formula, so none was compared.", "Without spin–orbit coupling, a narrow gap in r²SCAN+rVV10 of a compound of Sb, Te, Hg or Tl can be too wide as well as too narrow.", "With spin–orbit coupling a gap in r²SCAN+rVV10 is usually too narrow, so it needn't be nearer the real one than the gap without."], "caution": "Some of these results are doubtful; see the notes after them.", "structure": {"cell": {"a": 7.252, "b": 4.233, "c": 10.797, "beta": 101.26}, "sites": [["Y", "2e", 0.1396, 0.25, 0.1485], ["Sc", "2e", 0.2701, 0.25, 0.5111], ["Te", "2e", 0.5319, 0.25, 0.3365], ["Te", "2e", 0.7403, 0.25, 0.0103], ["Te", "2e", 0.9571, 0.25, 0.6504]], "relaxed_in": "r²SCAN+rVV10", "before_relaxation": {"source": "a calculated one from the Alexandria database", "space_group": "P2_1/m", "cell": {"a": 7.315, "b": 4.254, "c": 10.966, "beta": 102.04}, "sites": [["Y", "2e", 0.1314, 0.25, 0.1507], ["Sc", "2e", 0.2712, 0.25, 0.5098], ["Te", "2e", 0.529, 0.25, 0.338], ["Te", "2e", 0.7383, 0.25, 0.0013], ["Te", "2e", 0.9609, 0.25, 0.6493]]}}, "values": {"formation_energy_eV_per_atom": -1.521, "energy_above_hull_meV_per_atom": 42, "cohesive_energy_eV_per_atom": 4.73, "band_gap_eV": 0.66, "gap_is_direct": false, "least_direct_gap_eV": 0.68, "density_g_per_cm3": 5.28, "volume_Å3_per_atom": 32.51, "magnetic_order": "none", "formation_energy_with_spin_orbit_eV_per_atom": -1.512, "band_gap_with_spin_orbit_eV": 0.42, "least_direct_gap_with_spin_orbit_eV": 0.45, "dimensions_of_bonding": 3, "is_polar": false, "nearest_neighbours_Å": {"Sc–Te": 2.89, "Y–Te": 2.96}, "neighbours": {"Y": "6 Te at 2.96 to 3.21 Å [YTe₆ octahedron, angles 82 to 94°]", "Sc": "6 Te at 2.89 to 3.02 Å [ScTe₆ octahedron, angles 85 to 94°]", "Te1": "3 Sc (2 at 2.89 and 1 at 2.93 Å) and 1 Y at 3.16 Å", "Te2": "3 Y (2 at 2.96 and 1 at 2.99 Å)", "Te3": "3 Sc (1 at 2.96 and 2 at 3.02 Å) and 2 Y at 3.21 Å"}, "shortest_distances_of_other_pairs_Å": {"Y–Sc": 3.84, "Sc–Sc": 4.0}, "lowest_mixture_of_other_formulas": [{"formula": "Sc2Te3", "space_group": "Fddd", "share_of_atoms": 0.5, "formation_energy_eV_per_atom": -1.442, "structure_is_from": "the Materials Project"}, {"formula": "Y2Te3", "space_group": "Fddd", "share_of_atoms": 0.5, "formation_energy_eV_per_atom": -1.685, "structure_is_from": "the Materials Project"}], "energy_above_that_mixture_meV_per_atom": 42}, "notes_on_the_results": {"notes": ["With a gap as narrow as this crystal's, r²SCAN+rVV10 can put the wrong valley lowest, as it does in Ge.", "Through its 6 Te, Y shares a face with 1 Sc, edges with 4 Y, and corners with 6 Sc. Through its 6 Te, Sc shares a face with 1 Y, edges with 6 Sc, and corners with 6 Y.", "No moments survive from a start with parallel spins.", "The band gap is indirect, from Γ to a point near k = (0.11, 0, 0.21). At their nearest, the two edges' k-points lie 0.17 Å⁻¹ apart. The least direct gap lies at Γ. Here k is in the reciprocal axes of the conventional cell."]}, "run_times": {"relaxation_and_ground_state": ["The learned potential PET-MAD, first guess at the structure, which DFT may not use (10 atoms): 15 s on 4 vCPUs (Intel Xeon).", "r²SCAN+rVV10 single point, 2 runs (10 atoms): 9 s (36 k-points) and 21 s (32 k-points, spin-polarised) on 4 vCPUs (AMD EPYC).", "r²SCAN+rVV10 single point, 2 runs (10 atoms): 7 s (120 k-points) and 11 s (144 k-points) on 16 vCPUs (AMD EPYC).", "r²SCAN+rVV10 relaxation (10 atoms, 60 k-points, 8 steps): 12 s on 16 vCPUs (AMD EPYC).", "r²SCAN+rVV10 single point with band energies, 3 runs (10 atoms, 72 k-points): from 8 s (bands at 19 k-points) to 14 s (bands at 126 k-points) on 16 vCPUs (AMD EPYC), summing to 31 s.", "r²SCAN+rVV10 single point with band energies (10 atoms, 72 k-points, bands at 6 k-points): 11 s on 4 vCPUs (AMD EPYC).", "r²SCAN+rVV10+SOC single point with band energies, 2 runs (10 atoms, 36 k-points): 14 s (bands at 13 k-points) and 14 s (with a search for the band edges over many further k-points) on 16 vCPUs (AMD EPYC).", "Together these used 27 vCPU-minutes."]}}